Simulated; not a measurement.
{"formula": "SrSn2O3", "space_group": "Pcca", "property": "electric field gradients and quadrupole couplings", "method": {"name": "r²SCAN+rVV10", "program": "dft", "known_error": "In our tests on 74 crystals, 83 quadrupole couplings of various elements lay typically 10% from the measured ones, and within 25% four times in five, though small ones can be far off."}, "notes": ["The gradients are for atoms at rest. Vzz is the tensor's principal value of largest size. A coupling is the size of eQVzz/h, for the isotope's tabulated quadrupole moment Q (Stone, IAEA, INDC(NDS)-0833, 2021). A site's number counts its element's sites in the structure's order.", "Spin–orbit coupling is left out, which can move the gradients at and beside Sn. In our tests it moved some heavy elements' by next to nothing, and Bi's in Bi₂Se₃ by over half.", "The remaining notes are on the crystal's structure and ground state.", "The gap in r²SCAN+rVV10 is typically 20 to 30% too narrow, by our tests."], "structure": {"cell": {"a": 5.686, "b": 9.64, "c": 9.831}, "sites": [["Sr", "4d", 0.25, 0, 0.1241], ["Sn", "8f", 0.1326, 0.2878, 0.4097], ["O", "4c", 0, 0.164, 0.25], ["O", "8f", 0.0722, 0.1637, 0.9511]], "relaxed_in": "r²SCAN+rVV10", "starting_structure": "a calculated one from the Open Quantum Materials Database"}, "values": {"sites": {"Sr": {"Vzz_1e21_V_per_m2": -9.77, "asymmetry": 0.22, "isotope": "87Sr", "quadrupole_coupling_size_MHz": 72.1, "highest_NQR_line_MHz": 12.0}, "Sn": {"Vzz_1e21_V_per_m2": -23.0, "asymmetry": 0.31}, "O1": {"Vzz_1e21_V_per_m2": 5.1, "asymmetry": 0.73, "Vzz_axis": "at 35° to its shortest bond (to Sn)", "isotope": "17O", "quadrupole_coupling_size_MHz": 3.16, "highest_NQR_line_MHz": 0.873}, "O2": {"Vzz_1e21_V_per_m2": -4.94, "asymmetry": 0.79, "Vzz_axis": "at 89° to its shortest bond (to Sn)", "isotope": "17O", "quadrupole_coupling_size_MHz": 3.06, "highest_NQR_line_MHz": 0.837}}}, "ground_state": {"method": "r²SCAN+rVV10", "program": "dft", "energy_above_hull_meV_per_atom": 139, "magnetic_order": "none"}, "notes_on_the_results": {"notes": ["By Löwdin's projections, O1's p orbital along the axis of Vzz holds 1.58 electrons, and the two across it 1.72 each on average; O2's p orbital along the axis of Vzz holds 1.77 electrons, and the two across it 1.62 each on average. These counts move charge from anions to cations, so they compare only between sites with like neighbours, and to about 0.03 electron. In our tests an imbalance of under 0.2 electron followed the gradient poorly."]}, "run_times": {"this_property": ["r²SCAN+rVV10 single point with electric field gradients (24 atoms, 72 k-points): 13 s on 16 vCPUs (AMD EPYC).", "r²SCAN+rVV10 single point (24 atoms, 72 k-points): 17 s on 16 vCPUs (AMD EPYC).", "Together these used 8.0 vCPU-minutes."]}}